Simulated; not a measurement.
{"formula": "MgV2O4", "space_group": "C2/c", "property": "electric field gradients and quadrupole couplings", "method": {"name": "r²SCAN+U (U = 1 eV on V)", "program": "dft", "known_error": "In our tests on 74 crystals, none a known magnet or with a U, 83 quadrupole couplings lay typically 10% from the measured ones, but small ones can be far off, and in four salts with nearly degenerate d orbitals Fe's Mössbauer splittings were mostly 1.6 to 3 times too large."}, "notes": ["The gradients are for atoms at rest. Vzz is the tensor's principal value of largest size. A coupling is the size of eQVzz/h, for the isotope's tabulated quadrupole moment Q (Stone, IAEA, INDC(NDS)-0833, 2021). A site's number counts its element's sites in the structure's order.", "The remaining notes are on the crystal's structure and ground state.", "In our tests on oxides, the gap in r²SCAN with a U missed measured ones by 0.5 eV on average, and was about as often too wide as too narrow.", "r²SCAN+U can choose the wrong magnetic order, or give one to a crystal that really has none.", "With a U, an order of the d orbitals can distort a crystal far more than it really does."], "caution": "Some of these results are doubtful; see the notes after them.", "values": {"sites": {"Mg": {"Vzz_1e21_V_per_m2": 0.37, "asymmetry": 0.92, "isotope": "25Mg", "quadrupole_coupling_size_MHz": 1.78, "highest_NQR_line_MHz": 0.477}, "V1": {"Vzz_1e21_V_per_m2": -6.78, "asymmetry": 0.66, "isotope": "51V", "quadrupole_coupling_size_MHz": 8.53, "highest_NQR_line_MHz": 1.74}, "V2": {"Vzz_1e21_V_per_m2": -0.65, "asymmetry": 0.48, "Vzz_axis": "at 53° to its shortest bond (to O)", "isotope": "51V", "quadrupole_coupling_size_MHz": 0.811, "highest_NQR_line_MHz": 0.17}, "O1": {"Vzz_1e21_V_per_m2": 3.23, "asymmetry": 0.32, "isotope": "17O", "quadrupole_coupling_size_MHz": 2.0, "highest_NQR_line_MHz": 0.588}, "O2": {"Vzz_1e21_V_per_m2": 2.93, "asymmetry": 0.81, "isotope": "17O", "quadrupole_coupling_size_MHz": 1.82, "highest_NQR_line_MHz": 0.495}}}, "structure": {"cell": {"a": 8.364, "b": 8.391, "c": 5.933, "beta": 134.43}, "sites": [["Mg", "4c", 0.25, 0.25, 0], ["V", "4a", 0, 0, 0], ["V", "4e", 0, 0.3701, 0.25], ["O", "8f", 0.0021, 0.2375, 0.5124], ["O", "8f", 0.2363, 0.0027, 0.9899]], "relaxed_in": "r²SCAN+U (U = 1 eV on V)", "starting_structure": "a calculated one from the Alexandria database"}, "ground_state": {"method": "r²SCAN+U", "program": "dft", "energy_above_hull_meV_per_atom": 64, "magnetic_order": "antiferromagnetic"}, "notes_on_the_results": {"notes": ["By Löwdin's projections, V1's d orbitals hold 3.31 electrons, and dxy + dx²−y² − (dxz + dyz)/2 − dz² is −0.59, with z along the axis of Vzz; V2's d orbitals hold 3.28 electrons, and dxy + dx²−y² − (dxz + dyz)/2 − dz² is −0.02, with z along the axis of Vzz. These counts move charge from anions to cations, so they compare only between sites with like neighbours, and to about 0.03 electron. A positive imbalance makes Vzz more positive, but uneven p orbitals, which aren't counted, often outweigh it.", "The gradients are those of the magnetic state, whose order, uneven filling of the orbitals or slight distortion can give a site a gradient or an asymmetry that the structure's symmetry forbids. Where it makes a site's atoms differ, the largest is given. Vzz runs from −6.78 to −6.05 at V1, from +0.26 to +0.37 at Mg, from +2.96 to +3.23 at O1 and from +2.70 to +2.93 at O2. An NQR line leaves out the hyperfine field of that order, which would split it.", "Where the asymmetry is near 1, Vzz's sign and axis say little.", "The remaining notes are on the crystal's structure and ground state.", "The crystal's structure is within 0.1 Å of space group Imma.", "The crystal's relaxation began in space group Imma with 14 atoms in the primitive cell, and didn't keep that symmetry.", "The crystal lies 64 meV per atom above another structure of this formula, one from the Materials Project in space group I4_1/a.", "The electrons with a U may settle in several states, and this is the lowest that a search found in this cell."]}, "run_times": {"this_property": ["r²SCAN+U single point with electric field gradients (28 atoms, 144 k-points, spin-polarised): 88 s on 16 vCPUs (AMD EPYC).", "r²SCAN+U single point (28 atoms, 144 k-points, spin-polarised): 2.5 min on 16 vCPUs (Intel Xeon).", "Together these used 63 vCPU-minutes."]}}